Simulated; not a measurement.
{"formula": "Y2Pd3AuAl4", "space_group": "P-4m2", "property": "plasma frequency and Fermi velocity", "method": {"name": "r²SCAN", "program": "The DFT code and BoltzTraP2 26.3.1", "known_error": "In our tests on 28 metals, its plasma frequencies missed the measured ones by 13% in the median and were mostly too high, most of all in the magnets Fe and FeSn, at 1.7 and 2.6 times the measured."}, "notes": ["BoltzTraP2 interpolated the bands from 680 irreducible k-points. The sums over the Fermi surface are at 300 K, without spin–orbit coupling. The plasma frequency is Drude's, unscreened. All electrons are taken to have one mean free path λ, which isn't calculated. Correlations that make electrons heavier are left out."], "structure": {"cell": {"a": 4.268, "c": 10.257}, "sites": [["Y", "2g", 0, 0.5, 0.2528], ["Pd", "1a", 0, 0, 0], ["Pd", "2g", 0, 0.5, 0.6304], ["Au", "1b", 0.5, 0.5, 0], ["Al", "1c", 0.5, 0.5, 0.5], ["Al", "1d", 0, 0, 0.5], ["Al", "2g", 0, 0.5, 0.8668]], "relaxed_in": "r²SCAN", "starting_structure": "a calculated one from the Alexandria database"}, "values": {"plasma_frequency_eV": 5.19, "rms_fermi_velocity_1e5_m_per_s": 5.66, "resistivity_times_mean_free_path_1e-16_ohm_m2": 10.9, "lowest_plasma_frequency_eV": 4.3, "highest_plasma_frequency_eV": 5.59, "resistivity_times_mean_free_path_along_best_axis_1e-16_ohm_m2": 9.38, "resistivity_times_mean_free_path_along_worst_axis_1e-16_ohm_m2": 16.0}, "ground_state": {"method": "r²SCAN", "program": "dft", "energy_above_hull_meV_per_atom": 61, "magnetic_order": "none"}, "notes_on_the_results": {"notes": ["The plasma frequency is 5.59 eV in the ab plane and 4.30 along c, with a root mean square of 5.19. On their own k-mesh, these sums have 0.60 states per eV and atom at the Fermi level.", "The resistivity times λ is 9.38 × 10⁻¹⁶ Ω m² in the ab plane and 16.0 along c, with a harmonic mean of 10.9."]}, "run_times": {"this_property": ["r²SCAN single point with band energies (10 atoms, 256 k-points, bands at 50 k-points): 26 s on 4 vCPUs (AMD EPYC).", "r²SCAN single point with band energies, 6 runs (10 atoms, 256 k-points): from 14 s (bands at 126 k-points) to 25 s (bands at 680 k-points) on 16 vCPUs (AMD EPYC), summing to 1.9 min.", "BoltzTraP2, band interpolation and Boltzmann transport, 4 runs (10 atoms, 10 bands): from 7 s (50 irreducible k-points) to 11 s (680 irreducible k-points) on 4 vCPUs (AMD EPYC), summing to 34 s.", "Together these used 35 vCPU-minutes."]}}